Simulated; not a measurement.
{"series": "Capture at the levels of Zr_Hf–v_Hf in monoclinic HfO₂", "what_changes": "the charge", "about": "These values are gathered from the members' own records, and the series may have further members that aren't given here. A pair of members is compared in the methods that have both. The methods disagree on it if two put it in opposite orders, each by more than any stated margin, and it's otherwise too close to tell if one is within that margin. Signs are counted likewise. A percentage is null where the mean size is within the margin. Agreement between methods doesn't show that they're right.", "quantities": [{"quantity": "the level above the valence band, in eV", "methods_and_checks": ["DFT, in supercells of 120 to 224 sites, with the screened hybrid HSE06, r²SCAN with 1/ε∞ of exact exchange (DD-r²SCAN), the middle-range hybrid HISS and plain r²SCAN. Each has its own band edges and its own curves, along the line between the two charges' minima. A small v is a vacancy. HSE06's levels passed their lab check, missing 55 measured ones, mostly in Si, Ge and GaN, by 0.13 eV on average (10% of the gap), while HISS's and r²SCAN's failed it. HSE06's differences within a host missed by 0.14 eV, nearly their own mean size, its only three in oxides were about 0.4 eV too shallow, and no gate oxide or silicon nitride was checked."], "members": [{"member": "(+1/0)", "note": "Its own record has further notes.", "HSE06": 0.76, "DD-r²SCAN": 1.22, "HISS": 1.26, "r²SCAN": 0.1}, {"member": "(0/-1)", "note": "Its own record has further notes.", "HSE06": 1.94, "DD-r²SCAN": 2.2, "HISS": 2.45, "r²SCAN": 1.06}], "agreement": {"margin": 0.03, "all methods": {"on_each_member's_sign": {"agree": 2, "disagree": 0}, "on_each_pair's_order": {"disagree": 0}}, "DD-r²SCAN against HSE06": {"on_each_member's_sign": {"agree": 2, "disagree": 0}, "on_each_pair's_order": {"disagree": 0}, "mean_difference": 0.36, "mean_absolute_difference_as_percent_of_the_mean_size": 26.7, "mean_absolute_difference_in_changes_between_members_as_percent_of_their_mean_size": 16.9}, "HISS against HSE06": {"on_each_member's_sign": {"agree": 2, "disagree": 0}, "on_each_pair's_order": {"disagree": 0}, "mean_difference": 0.505, "mean_absolute_difference_as_percent_of_the_mean_size": 37.4, "mean_absolute_difference_in_changes_between_members_as_percent_of_their_mean_size": 0.8}, "r²SCAN against HSE06": {"on_each_member's_sign": {"agree": 2, "disagree": 0}, "on_each_pair's_order": {"disagree": 0}, "mean_difference": -0.77, "mean_absolute_difference_as_percent_of_the_mean_size": 57.0, "mean_absolute_difference_in_changes_between_members_as_percent_of_their_mean_size": 18.6}}}, {"quantity": "the mean of the two charges' relaxation energies, in eV", "methods_and_checks": ["DFT, in supercells of 120 to 224 sites, with the screened hybrid HSE06, r²SCAN with 1/ε∞ of exact exchange (DD-r²SCAN), the middle-range hybrid HISS and plain r²SCAN. Each has its own band edges and its own curves, along the line between the two charges' minima. A small v is a vacancy. These missed their lab check: 20 in HSE06, mostly in GaN, were too large by 0.17 eV on average (53% of their mean), as an offset and not a factor, though changes within a host were good to 28%."], "members": [{"member": "(+1/0)", "note": "Its own record has further notes. HSE06's and r²SCAN's rest on an extended curve.", "HSE06": 1.31, "DD-r²SCAN": 1.35, "HISS": 1.48}, {"member": "(0/-1)", "note": "Its own record has further notes. r²SCAN's rests on an extended curve.", "HSE06": 3.12, "DD-r²SCAN": 3.31, "HISS": 3.57, "r²SCAN": 2.57}]}, {"quantity": "the classical barrier to capturing an electron, in eV, where the level is in the gap and the curves give one under 2.5", "methods_and_checks": ["DFT, in supercells of 120 to 224 sites, with the screened hybrid HSE06, r²SCAN with 1/ε∞ of exact exchange (DD-r²SCAN), the middle-range hybrid HISS and plain r²SCAN. Each has its own band edges and its own curves, along the line between the two charges' minima. A small v is a vacancy. These missed their lab check: half of 16 in HSE06 were 0.12 to 2.3 eV where the measured activation energy is under 0.09, so a high one doesn't show that the real capture is slow."], "members": [{"member": "(+1/0)", "note": "Its own record has further notes."}, {"member": "(0/-1)", "note": "Its own record has further notes. HSE06's, DD-r²SCAN's, HISS's and r²SCAN's rest on an extended curve.", "HSE06": 0.03, "DD-r²SCAN": 0.0, "HISS": 0.06, "r²SCAN": 0.01}]}, {"quantity": "the classical barrier to capturing a hole, in eV, where the level is in the gap and the curves give one under 2.5", "methods_and_checks": ["DFT, in supercells of 120 to 224 sites, with the screened hybrid HSE06, r²SCAN with 1/ε∞ of exact exchange (DD-r²SCAN), the middle-range hybrid HISS and plain r²SCAN. Each has its own band edges and its own curves, along the line between the two charges' minima. A small v is a vacancy. These missed their lab check: half of 16 in HSE06 were 0.12 to 2.3 eV where the measured activation energy is under 0.09, so a high one doesn't show that the real capture is slow."], "members": [{"member": "(+1/0)", "note": "Its own record has further notes. HSE06's, DD-r²SCAN's and r²SCAN's rest on an extended curve.", "HSE06": 0.04, "DD-r²SCAN": 0.0, "HISS": 0.0}, {"member": "(0/-1)", "note": "Its own record has further notes.", "HSE06": 0.08, "DD-r²SCAN": 0.04, "HISS": 0.07}]}]}